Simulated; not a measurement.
{"formula": "CaSe", "space_group": "Fm-3m", "property": "lattice thermal conductivity", "of": {"temperature_K": 300}, "method": {"name": "the phonons' Boltzmann equation with three-phonon, four-phonon and isotope scattering, and wave-like tunnelling between branches, on forces from r²SCAN+rVV10", "program": "The DFT code, phono3py 4.13 and FourPhonon 1.3, with our own scripts for the force constants", "known_error": "In our test of r²SCAN near 300 K on 44 crystals that are bonded in three dimensions, it lay typically 13% above single crystals' measured values and 50% above polycrystals', and one in ten was off by a factor of 2."}, "notes": ["The conductivity is a mean over directions, for the perfect lattice as it is at 0 K, whether or not that survives to this temperature.", "The force constants were fitted to the forces in 72 randomly displaced supercells, with Born charges found by perturbation theory with r²SCAN.", "The strongest bonds set the cubic forces' share, which says little of a loosely held atom.", "The carriers' medians are weighted by the heat that each mode carries, and that of the free path needn't be the product of the other two. These medians follow whichever modes still carry the heat, so more scattering can raise them.", "Branches are counted from the lowest at each wavevector.", "The phonons' mesh has 9,261 wavevectors, and a listed mode's share of the heat is that of all its equivalent wavevectors together. The modes nearest Γ also stand for the longer waves that the mesh misses, so their shares, and those of the lowest frequencies, depend on the mesh.", "The grains' walls are taken to scatter every phonon.", "Wavevectors q are in the reciprocal axes of the conventional cell.", "The remaining notes are on the crystal's structure and ground state.", "The gap in r²SCAN+rVV10 is typically 20 to 30% too narrow, by our tests."], "values": {"conductivity_W_per_m_K": 18, "isotopically_pure_conductivity_W_per_m_K": 20, "conductivity_in_100_nm_grains_W_per_m_K": 11, "frequency_below_which_heat_is_carried_in_100_nm_grains_cm-1": {"50%": 103, "90%": 147}, "percent_of_heat_by_the_lowest_three_branches_in_100_nm_grains": 91, "lattice_thermal_diffusivity_mm2_per_s": 12, "isochoric_heat_capacity_MJ_per_m3_K": 1.53, "heat_carriers": {"median_free_path_nm": 38, "median_speed_km_per_s": 2.7, "median_lifetime_ps": 14, "percent_of_heat_capacity_that_carries_half_the_heat": 5.9}, "frequency_below_which_heat_is_carried_cm-1": {"50%": 87, "90%": 137}, "percent_of_heat_by_frequency_cm-1": {"0 to 20": 8, "20 to 40": 17, "40 to 60": 10, "60 to 80": 11, "80 to 100": 16, "100 to 120": 19, "120 to 140": 11, "140 to 160": 3, "160 to 180": 2, "over 180": 3}, "percent_of_heat_by_branch": {"1": 39, "2": 29, "3": 27, "4": 2, "5": 2, "6": 1}, "modes_that_carry_the_most_heat": [{"branch": 3, "at": "q = (1/21, 1/21, 1/21)", "equivalent_wavevectors": 8, "frequency_cm-1": 23, "speed_km_per_s": 4.9, "lifetime_ps": 320, "percent_of_heat": 5.3}, {"branch": 1, "at": "q = (2/21, 0, 0)", "equivalent_wavevectors": 6, "frequency_cm-1": 15, "speed_km_per_s": 2.7, "lifetime_ps": 1100, "percent_of_heat": 3.9}, {"branch": 2, "at": "q = (2/21, 0, 0)", "equivalent_wavevectors": 6, "frequency_cm-1": 15, "speed_km_per_s": 2.7, "lifetime_ps": 1100, "percent_of_heat": 3.9}, {"branch": 1, "at": "q = (2/21, 2/21, 0)", "equivalent_wavevectors": 12, "frequency_cm-1": 21, "speed_km_per_s": 2.7, "lifetime_ps": 610, "percent_of_heat": 3.7}, {"branch": 1, "at": "q = (4/21, 2/21, 0)", "equivalent_wavevectors": 24, "frequency_cm-1": 33, "speed_km_per_s": 2.6, "lifetime_ps": 280, "percent_of_heat": 2.5}, {"branch": 1, "at": "q = (2/7, 2/21, 0)", "equivalent_wavevectors": 24, "frequency_cm-1": 45, "speed_km_per_s": 2.4, "lifetime_ps": 140, "percent_of_heat": 1.0}, {"branch": 3, "at": "q = (2/21, 2/21, 2/21)", "equivalent_wavevectors": 8, "frequency_cm-1": 45, "speed_km_per_s": 4.8, "lifetime_ps": 76, "percent_of_heat": 0.9}, {"branch": 1, "at": "q = (5/21, 1/7, 1/21)", "equivalent_wavevectors": 48, "frequency_cm-1": 44, "speed_km_per_s": 2.7, "lifetime_ps": 39, "percent_of_heat": 0.8}], "heat_capacity_weighted_anharmonic_linewidth_percent_of_frequency": 0.77, "cubic_forces_at_classical_thermal_displacements_percent_of_harmonic": 17, "four_phonon_percent_of_heat_carrying_phonons_scattering": 13, "tunnelling_percent_of_conductivity": 0}, "structure": {"cell": {"a": 5.908}, "sites": [["Ca", "4a", 0, 0, 0], ["Se", "4b", 0.5, 0.5, 0.5]], "relaxed_in": "r²SCAN+rVV10", "starting_structure": "a measured one from the Crystallography Open Database"}, "ground_state": {"method": "r²SCAN+rVV10", "program": "dft", "energy_above_hull_meV_per_atom": 0, "magnetic_order": "none"}, "notes_on_the_results": {"notes": ["The conductivity would be 19% higher without four-phonon scattering, and 2% lower in the relaxation-time approximation.", "Our own correction for the longest sound waves, which phono3py's mesh samples poorly, gives 6% of the conductivity.", "By the fitted force constants, the lowest optical mode at Γ is 185 cm⁻¹, with 66% of its kinetic energy on Ca and 34% on Se; and the lowest mode of the waves that double the cell, at X, is 86 cm⁻¹, moving the atoms mostly across the wavevector, with 71% of its kinetic energy on Se and 29% on Ca.", "A separate calculation of its harmonic spectrum, by frozen waves, found no imaginary mode at its own wavevectors."]}, "run_times": {"this_property": ["Drawing of randomly displaced supercells: 1 s on 4 vCPUs (AMD EPYC).", "r²SCAN+rVV10 single point, 34 runs: from 8 s (30 atoms, 2×2×2 k-mesh) to 39 s (30 atoms, 3×3×3 k-mesh) on 16 vCPUs (AMD EPYC), summing to 7.2 min.", "r²SCAN+rVV10 single point, 42 runs: from 12 s (16 atoms, 12 k-points) to 23 s (26 atoms, 9 k-points) on 4 vCPUs (AMD EPYC), summing to 13 min.", "r²SCAN DFPT permittivity and Born charges with their ground state (2 atoms, 6×6×6 k-mesh, further k-points of its own for the field's response): 8 s on 4 vCPUs (AMD EPYC).", "phono3py and FourPhonon, phonon Boltzmann transport with three-phonon scattering and randomly sampled four-phonon processes, after a fit of force constants to given forces (2 atoms, 9,261 three-phonon q-points): 1.7 min on 16 vCPUs (AMD EPYC).", "Together these used 3.2 vCPU-hours."]}}